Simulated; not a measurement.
{"formula": "LaFe2Al", "space_group": "Pmma", "property": "plasma frequency and Fermi velocity", "method": {"name": "r²SCAN", "program": "The DFT code and BoltzTraP2 26.3.1", "known_error": "In our tests on 28 metals, its plasma frequencies missed the measured ones by 13% in the median and were mostly too high, most of all in the magnets Fe and FeSn, at 1.7 and 2.6 times the measured."}, "notes": ["BoltzTraP2 interpolated the bands from 2080 irreducible k-points. The sums over the Fermi surface are at 300 K, without spin–orbit coupling. The plasma frequency is Drude's, unscreened. All electrons are taken to have one mean free path λ, which isn't calculated. Correlations that make electrons heavier are left out.", "These are the figures of the magnetic order that is given, and can change much with that order.", "The remaining notes are on the crystal's structure and ground state.", "r²SCAN puts the magnetic metals Cr, Fe and Co too low in energy beside many of their compounds, so one that has been made can seem unstable, most of all where that element is among its competing phases.", "r²SCAN can give a metal moments that are too large, or that the real one lacks, and can choose the wrong order."], "caution": "The crystal's structure or ground state is in some doubt; see the notes after the results.", "structure": {"cell": {"a": 5.225, "b": 4.017, "c": 7.298}, "sites": [["La", "2e", 0.25, 0, 0.3246], ["Fe", "2b", 0, 0.5, 0], ["Fe", "2e", 0.25, 0, 0.9168], ["Al", "2f", 0.25, 0.5, 0.6977]], "relaxed_in": "r²SCAN", "starting_structure": "a calculated one from the Alexandria database"}, "values": {"plasma_frequency_eV": 2.19, "rms_fermi_velocity_1e5_m_per_s": 2.41, "resistivity_times_mean_free_path_1e-16_ohm_m2": 28.5, "lowest_plasma_frequency_eV": 1.15, "highest_plasma_frequency_eV": 3.05, "resistivity_times_mean_free_path_along_best_axis_1e-16_ohm_m2": 15.6, "resistivity_times_mean_free_path_along_worst_axis_1e-16_ohm_m2": 77.2}, "ground_state": {"method": "r²SCAN", "program": "dft", "energy_above_hull_meV_per_atom": 68, "magnetic_order": "antiferromagnetic", "kind_of_order_is_decided_in_this_method": false}, "notes_on_the_results": {"notes": ["The plasma frequency is 3.05 eV along a, 1.95 along b and 1.15 along c, with a root mean square of 2.19. On their own k-mesh, these sums have 0.61 states per eV and atom at the Fermi level.", "The resistivity times λ is 15.6 × 10⁻¹⁶ Ω m² along a, 35.3 along b and 77.2 along c, with a harmonic mean of 28.5.", "The remaining notes are on the crystal's structure and ground state.", "The magnetic order is undecided, since the lowest states are too close to rank with confidence."]}, "run_times": {"this_property": ["r²SCAN single point with band energies, 14 runs (16 atoms, 288 k-points, spin-polarised): from 31 s (bands at 60 k-points) to 2.0 min (bands at 320 k-points) on 16 vCPUs (AMD EPYC), summing to 17 min.", "BoltzTraP2, band interpolation and Boltzmann transport, 5 runs (16 atoms): from 4 s (20 bands, 60 irreducible k-points) to 26 s (22 bands, 2,080 irreducible k-points) on 4 vCPUs (Intel Xeon), summing to 46 s.", "Together these used 4.6 vCPU-hours."]}}